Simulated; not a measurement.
{"formula": "La2ScTiS6", "space_group": "P2_1/c", "property": "electronic permittivity and Born charges", "method": {"name": "HSE06 perturbation theory, with the ions held, on the structure from r²SCAN, in its magnetic order and averaged over that order's domains", "program": "dft", "known_error": "In our tests of HSE06 on 15 magnetic insulators, beside four in which it gave no value or didn't finish, the electronic permittivity was typically 6% from the measured one, and no crystal's mean error was much over 10%, except in two compounds of Eu, whose values were 20 and 51% too high."}, "notes": ["The indices and the reflectance, at normal incidence, hold well below the gap and above the vibrations, and the polarisability is by Clausius and Mossotti's relation. A single permittivity is a mean over directions, and the single index and the reflectance follow from the mean electronic permittivity. The principal indices are listed lowest first, and the birefringence is their spread.", "Tensors have x along a and y in the plane of a and b, and a Born tensor is that of the atom at its site's listed position, with a row for each direction of the field. An element's sites are numbered in the structure's order.", "The structure's stability wasn't tested in HSE06.", "The remaining notes are on the crystal's structure and ground state.", "r²SCAN can choose the wrong magnetic order, or give one to a crystal that really has none."], "caution": "Some of these results are doubtful; see the notes after them.", "values": {"electronic_permittivity": 7.15, "refractive_index": 2.67, "principal_refractive_indices": [2.626, 2.691, 2.702], "birefringence": 0.076, "reflectance_below_the_gap": 0.208, "electronic_polarisability_Å3_per_formula_unit": 35.6, "electronic_permittivity_tensor": [[6.9, 0, 0], [0, 7.24, 0], [0, 0, 7.3]], "born_charges_e": [{"site": "La", "mean": 4.18, "tensor": [[4.19, -0.26, -0.09], [-0.08, 4.3, 0.09], [-0.03, 0.18, 4.07]]}, {"site": "Sc", "mean": 4.31, "tensor": [[3.93, -0.48, 0.47], [0.21, 4.53, 0.1], [-0.26, 0.09, 4.45]]}, {"site": "Ti", "mean": 3.83, "tensor": [[3.13, -0.23, 0.18], [0.14, 3.76, -0.26], [0.66, -0.17, 4.61]]}, {"site": "S1", "mean": -2.84, "tensor": [[-2.47, -0.41, -0.14], [-0.59, -2.09, 0.06], [-0.14, 0.06, -3.96]]}, {"site": "S2", "mean": -2.69, "tensor": [[-2.61, 0.66, -0.33], [0.61, -3.17, 0.12], [-0.22, 0.07, -2.3]]}, {"site": "S3", "mean": -2.72, "tensor": [[-2.63, -0.55, 0.23], [-0.64, -3.18, 0.17], [0.19, 0.19, -2.34]]}]}, "structure": {"cell": {"a": 6.5, "b": 7.187, "c": 11.424, "beta": 123.85}, "sites": [["La", "4e", 0.2871, 0.0949, 0.7505], ["Sc", "2a", 0, 0, 0], ["Ti", "2d", 0.5, 0, 0.5], ["S", "4e", 0.1439, 0.0267, 0.2559], ["S", "4e", 0.2388, 0.6881, 0.0541], ["S", "4e", 0.3749, 0.1925, 0.0544]], "relaxed_in": "r²SCAN", "starting_structure": "a calculated one from the Alexandria database"}, "ground_state": {"method": "r²SCAN", "program": "dft", "energy_above_hull_meV_per_atom": 12, "magnetic_order": "antiferromagnetic", "kind_of_order_is_decided_in_this_method": false}, "notes_on_the_results": {"notes": ["Where the gap without exact exchange is narrow or closed, as it is here, HSE06's electronic permittivity can be far off.", "The remaining notes are on the crystal's structure and ground state.", "The magnetic order is undecided, since the lowest states are too close to rank with confidence.", "The gap depends on the order: in r²SCAN and on the same k-points, another state, with a net moment of 1.0 μB per formula unit, has a gap that is 0.23 eV narrower.", "Without a U, the gap in r²SCAN of a compound with moments on an open d shell can be several times too narrow."]}, "run_times": {"this_property": ["HSE06 single point (40 atoms, 12 k-points, spin-polarised): 13 min on 16 vCPUs (Intel Xeon).", "HSE06 DFPT permittivity and Born charges with their ground state (40 atoms, 12 k-points, further k-points of its own for the field's response, spin-polarised): 61 min on 32 vCPUs (Intel Xeon).", "Together these used 36 vCPU-hours."]}}